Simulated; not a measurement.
{"formula": "Sr3Au3Sn", "space_group": "C2/m", "property": "Mössbauer parameters", "of": {"nucleus": "197Au"}, "method": {"name": "r²SCAN", "program": "dft", "known_error": "Those of linear gold(I) were 11 to 38% too small, and those of square-planar gold(III) up to 1.9 mm/s off, most of all where the measured one is near zero."}, "notes": ["Spin–orbit coupling is left out, which can move the gradients at and beside Au and Sn. In our tests it moved some heavy elements' by next to nothing, and Bi's in Bi₂Se₃ by over half.", "The line was fitted to shifts from −1.47 to +2.45 mm/s, so one outside that range may be further off."], "values": {"sites": {"Au1": {"isomer_shift_mm_per_s": null, "quadrupole_splitting_mm_per_s": 1.77, "Vzz_1e21_V_per_m2": 16.6, "asymmetry": 0.18, "Vzz_axis": "at 86° to its shortest bond (to Sn)"}, "Au2": {"isomer_shift_mm_per_s": null, "quadrupole_splitting_mm_per_s": 1.72, "Vzz_1e21_V_per_m2": 15.8, "asymmetry": 0.42, "Vzz_axis": "along b"}, "Au3": {"isomer_shift_mm_per_s": null, "quadrupole_splitting_mm_per_s": -2.28, "Vzz_1e21_V_per_m2": -19.5, "asymmetry": 0.8, "Vzz_axis": "towards a neighbouring Sn"}}}, "structure": {"cell": {"a": 11.789, "b": 4.562, "c": 15.835, "beta": 109.58}, "sites": [["Sr", "4i", 0.0232, 0, 0.3849], ["Sr", "4i", 0.1059, 0, 0.9228], ["Sr", "4i", 0.2421, 0, 0.2292], ["Au", "4i", 0.3694, 0, 0.4584], ["Au", "4i", 0.3902, 0, 0.9235], ["Au", "4i", 0.4731, 0, 0.7711], ["Sn", "4i", 0.2616, 0, 0.6018]], "relaxed_in": "r²SCAN", "starting_structure": "a calculated one from the Alexandria database"}, "ground_state": {"method": "r²SCAN", "program": "dft", "energy_above_hull_meV_per_atom": 59, "magnetic_order": "none"}, "notes_on_the_results": {"notes": ["The parameters are for atoms at rest. Velocities are for the γ ray of 77.3 keV. The splitting has the sign of eQVzz, for the ground level's tabulated quadrupole moment Q of +547 mb (Stone, IAEA, INDC(NDS)-0833, 2021). A site's number counts its element's sites in the structure's order.", "At Au1 the isomer shift comes out as +4.04 mm/s.", "At Au2 the isomer shift comes out as +6.19 mm/s.", "At Au3 the isomer shift comes out as +5.96 mm/s.", "By Löwdin's projections in the DFT code, Au1's d orbitals hold 9.63 electrons, and dxy + dx²−y² − (dxz + dyz)/2 − dz² is −0.01, with z along the axis of Vzz; Au2's d orbitals hold 9.72 electrons, and dxy + dx²−y² − (dxz + dyz)/2 − dz² is 0.00, with z along the axis of Vzz; Au3's d orbitals hold 9.70 electrons, and dxy + dx²−y² − (dxz + dyz)/2 − dz² is +0.02, with z along the axis of Vzz. These counts move charge from anions to cations, so they compare only between sites with like neighbours, and to about 0.03 electron. A positive imbalance makes Vzz more positive, but uneven p orbitals, which aren't counted, often outweigh it.", "The isomer shift is against a source in Pt, from the density at the nucleus by a straight line that is fitted to the measured shifts of 12 sites. It misses those by nearly a fifth of their range, so the shift isn't given as a value."]}, "run_times": {"this_property": ["r²SCAN single point with electric field gradients (14 atoms, 540 k-points): 1.7 min on 16 vCPUs (Intel Xeon).", "r²SCAN single point with electric field gradients on a coarser k-mesh as a check (14 atoms, 288 k-points): 74 s on 4 vCPUs (Intel Xeon).", "r²SCAN single point (14 atoms, 288 k-points): 30 s on 16 vCPUs (AMD EPYC).", "Together these used 40 vCPU-minutes."]}}